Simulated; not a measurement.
{"formula": "K3OCl", "space_group": "Pnma", "property": "electronic permittivity and Born charges", "method": {"name": "HSE06 perturbation theory, with the ions held, on the structure from r²SCAN+rVV10", "program": "dft", "known_error": "In our tests of HSE06 on 19 crystals without moments, the electronic permittivity was typically 2% from the measured one, and at worst 35% too low."}, "notes": ["The indices and the reflectance, at normal incidence, hold well below the gap and above the vibrations, and the polarisability is by Clausius and Mossotti's relation. A single permittivity is a mean over directions, and the single index and the reflectance follow from the mean electronic permittivity. The principal indices are listed lowest first, and the birefringence is their spread.", "Tensors have x along a and y in the plane of a and b, and a Born tensor is that of the atom at its site's listed position, with a row for each direction of the field. An element's sites are numbered in the structure's order.", "The structure's stability wasn't tested in HSE06.", "The remaining notes are on the crystal's structure and ground state.", "The gap in r²SCAN+rVV10 is typically 20 to 30% too narrow, by our tests."], "caution": "Some of these results are doubtful; see the notes after them.", "values": {"electronic_permittivity": 2.45, "refractive_index": 1.56, "principal_refractive_indices": [1.564, 1.565, 1.566], "birefringence": 0.002, "reflectance_below_the_gap": 0.049, "electronic_polarisability_Å3_per_formula_unit": 10.2, "electronic_permittivity_tensor": [[2.45, 0, 0], [0, 2.45, 0], [0, 0, 2.45]], "born_charges_e": [{"site": "K1", "mean": 1.09, "tensor": [[1.01, 0, -0.03], [0, 1.24, 0], [-0.02, 0, 1.03]]}, {"site": "K2", "mean": 1.09, "tensor": [[1.14, 0.01, -0.11], [0, 1.03, 0.05], [-0.1, 0.05, 1.12]]}, {"site": "O", "mean": -2.13, "tensor": [[-2.14, -0.05, 0.05], [-0.04, -2.13, -0.05], [-0.05, 0.09, -2.11]]}, {"site": "Cl", "mean": -1.15, "tensor": [[-1.15, 0, 0.02], [0, -1.16, 0], [0.03, 0, -1.15]]}]}, "structure": {"cell": {"a": 7.265, "b": 10.146, "c": 7.09}, "sites": [["K", "4c", 0.022, 0.25, 0.0721], ["K", "8d", 0.2082, 0.0383, 0.7069], ["O", "4a", 0, 0, 0], ["Cl", "4c", 0.4532, 0.25, 0.9876]], "relaxed_in": "r²SCAN+rVV10", "starting_structure": "a calculated one from the Materials Project"}, "ground_state": {"method": "r²SCAN+rVV10", "program": "dft", "energy_above_hull_meV_per_atom": 23, "magnetic_order": "none"}, "notes_on_the_results": {"notes": ["Where the gap without exact exchange is narrow or closed, as it is here, HSE06's electronic permittivity can be far off.", "The remaining notes are on the crystal's structure and ground state.", "Only estimates put some other structures of this formula higher, so one may still be lower. They rest on stored DFT results in the DFT code's r²SCAN, shifted by a fit to the scale of the DFT code's r²SCAN+rVV10. Only the shift depends on structures that a learned potential relaxed."]}, "run_times": {"this_property": ["HSE06 single point (20 atoms, 3×3×3 k-mesh): 33 s on 16 vCPUs (AMD EPYC).", "HSE06 DFPT permittivity and Born charges with their ground state (20 atoms, 3×3×3 k-mesh, further k-points of its own for the field's response): 99 s on 32 vCPUs (AMD EPYC).", "Together these used 62 vCPU-minutes."]}}